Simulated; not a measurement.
{"formula": "Co3Pt", "space_group": "Pmmn", "property": "optical response and colour of a metal", "method": {"name": "r²SCAN", "program": "dft", "known_error": "In our tests on 21 metals, its reflectance near 633 nm missed the measured one by 4 percentage points in the median, but by 19 to 28 in copper, TiN and AuAl₂, and in an earlier test by 38 in VN."}, "notes": ["The spectrum is that of independent particles, without local fields or spin–orbit coupling. The free electrons' damping isn't calculated, but taken as 0.1 eV. The transitions between bands are smeared by 0.1 eV, and their lifetimes, which would smooth peaks and dips, are left out.", "A reflectance is a flat surface's at normal incidence, and the colour is that of its mirror reflection in daylight. They and ε are means over polarisations. The film is free-standing and has that mean ε, and the sunlight is AM1.5G. The sphere is far smaller than the wavelength, and a value for a range is a mean over photon energy.", "These are the figures of the magnetic order that is given, and can change much with that order. The plasma energy and colour can be far off if the moments are false.", "The lowest plasmon is taken as the first energy at which ε₁ rises through zero with an ε₂ under 2, or under 5 if that zero is sharp.", "The remaining notes are on the crystal's structure and ground state.", "r²SCAN puts the magnetic metals Cr, Fe and Co too low in energy beside many of their compounds, so one that has been made can seem unstable, most of all where that element is among its competing phases.", "r²SCAN can give a metal moments that are too large, or that the real one lacks, and can choose the wrong order."], "caution": "The crystal's structure or ground state is in some doubt; see the notes after the results.", "values": {"unscreened_plasma_energy_of_free_electrons_eV": 5.48, "least_unscreened_plasma_energy_over_polarisations_eV": 5.36, "polarisation_of_plasmon_and_onset": "none, as they are those of the mean ε", "lowest_plasmon_eV": null, "interband_onset_eV": null, "reflectance_percent": {"450 nm": 68, "550 nm": 69, "633 nm": 69, "650 nm": 68}, "permittivity_at_633_nm": {"ε1": -10, "ε2": 39}, "interband_ε2": {"0.5 eV": 83, "0.75 eV": 45, "1 eV": 33, "1.25 eV": 37, "1.5 eV": 43, "2 eV": 38, "3 eV": 15, "5 eV": 6.8}, "plasmonic_quality_−ε1/ε2_at_633_nm": 0.27, "colour_CIELAB": {"L*": 87, "a*": -1, "b*": 1, "C*": 2}, "sunlight_absorbed_by_an_opaque_piece_percent": 31, "daylight_through_a_10_nm_film_percent": 12, "width_of_hyperbolic_range_eV": 0.0, "absorption_of_a_small_sphere_in_water_um2_per_um3": {"400 to 700 nm": 10, "700 to 1350 nm": 3.4}, "mean_interband_ε2_from_800_to_2500_nm": 44}, "structure": {"origin_choice": 2, "cell": {"a": 4.118, "b": 5.183, "c": 4.495}, "sites": [["Co", "2a", 0.25, 0.25, 0.1904], ["Co", "4e", 0.25, 0.5026, 0.6573], ["Pt", "2b", 0.25, 0.75, 0.1605]], "relaxed_in": "r²SCAN", "starting_structure": "a calculated one from the Alexandria database"}, "ground_state": {"method": "r²SCAN", "program": "dft", "energy_above_hull_meV_per_atom": 21, "magnetic_order": "ferromagnetic"}, "notes_on_the_results": {"notes": ["The free electrons' plasma energy is 5.48 eV (5.7 along a, 5.4 along b and 5.4 along c). The mean ε₁ first rises through zero at 1.18 eV, but with an ε₂ of 37 that is too damped to count as a plasmon. The mean ε has no plasmon up to 24 eV.", "Up to 8 eV, the mean ε₂ of the transitions between bands has a local peak of 44 at 1.6 eV. It is already over 1 at 0.3 eV, the lowest energy that is looked at, so no onset is given.", "The absorption of a small sphere of it in water has no strong, clear peak between 0.5 and 5 eV, but rises to 78 μm² per μm³ by 5 eV. The sphere's plasmon needs ε₁ near −3.5 and a small ε₂.", "From 1.05 eV to 1.65 eV, ε₁ is negative for one polarisation and positive for another. But to count as hyperbolic it has to be larger in size than ε₂ in both, and no such range is 0.05 eV wide. Within that stretch it comes nearest at 1.21 eV, where ε is −7.7 + 35i along a, 8.1 + 36i along b and 3.6 + 41i along c.", "The remaining notes are on the crystal's structure and ground state.", "The crystal lies 21 meV per atom above another structure of this formula, one from the Materials Project in space group P6_3/mmc."]}, "run_times": {"this_property": ["r²SCAN single point with independent-particle optics (8 atoms, 882 k-points, 72 empty bands, spin-polarised): 45 min on 16 vCPUs (AMD EPYC)."]}}